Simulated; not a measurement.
{"formula": "W9C4", "space_group": "R32", "property": "Bader charges", "method": {"name": "r²SCAN, with Bader's analysis of the density", "program": "our DFT code", "known_error": "In our tests on over 100 crystals, our DFT code's and VASP's mean charges of an element differed by 0.01 e in the median, and by about 0.3 e at most, in perchlorates, where our DFT code's match a calculation with all the electrons."}, "notes": ["Sites are numbered by element in the order of the structure's list, and are given only where an element's atoms differ by 0.05 e or more.", "A Bader charge is not an oxidation state: in a salt it's usually smaller, and in an alloy it also counts how the atoms share the space.", "Our own script averages the atoms' charges, and gives any maximum of the density on a bond between two like atoms of a non-metal or metalloid to those atoms.", "Electrons between the atoms, as in an electride, count as an atom's unless the density has a maximum there.", "The values leave out spin–orbit coupling."], "structure": {"cell": {"a": 8.989, "c": 14.209}, "sites": [["W", "18f", 0.1056, 0.8926, 0.25], ["W", "18f", 0.109, 0.2211, 0.9148], ["W", "18f", 0.109, 0.8877, 0.5857], ["C", "3a", 0, 0, 0], ["C", "3b", 0, 0, 0.5], ["C", "9d", 0.3341, 0, 0], ["C", "9e", 0.6679, 0, 0.5]], "relaxed_in": "r²SCAN", "starting_structure": "a calculated one from the Alexandria database"}, "values": {"mean_charges_e": {"W": 0.78, "C": -1.76}, "charges_of_unlike_sites_e": {"W1": 0.61, "W2": 0.84, "W3": 0.9}, "mean_basin_volumes_Å3": {"W": 14.4, "C": 9.1}}, "ground_state": {"method": "r²SCAN", "program": "our DFT code", "energy_above_hull_meV_per_atom": 119, "magnetic_order": "none"}, "run_times": {"this_property": ["Our DFT code, r²SCAN single point with Bader charges (26 atoms, 7×7×7 k-mesh): 48 s on 16 vCPUs (AMD EPYC)."]}}